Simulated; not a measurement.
{"formula": "In4Se3S2", "space_group": "C2/m", "property": "Raman spectrum", "method": {"name": "harmonic modes at Γ, from force constants by displacements in r²SCAN+rVV10", "program": "The DFT code, with our own scripts for the modes and their symmetries", "known_error": "In our tests on 8 metals, half of 23 measured Raman lines were met within 2.1%, but three were 13 to 15% off."}, "notes": ["Only a few kinds of bond are examined in naming a mode's motion, so it may also stretch others.", "The lines' areas aren't calculated.", "The k-points can move a metal's low modes far: in our tests a denser mesh raised one by half in one metal, and made a large imaginary one real in another."], "caution": "Some of these results are doubtful; see the notes after them.", "structure": {"cell": {"a": 13.276, "b": 3.928, "c": 9.777, "beta": 120.74}, "sites": [["In", "4i", 0.2048, 0, 0.3176], ["In", "4i", 0.3993, 0, 0.1067], ["Se", "2a", 0, 0, 0], ["Se", "4i", 0.1943, 0, 0.7908], ["S", "4i", 0.3886, 0, 0.6094]], "relaxed_in": "r²SCAN+rVV10", "starting_structure": "a calculated one from the Alexandria database"}, "values": {"lines_allowed_by_symmetry": 12, "strongest_line_cm-1": null, "strongest_line_percent_of_area": null, "strongest_line_efficiency_1e-9_per_cm_per_sr": null, "total_efficiency_1e-9_per_cm_per_sr": null, "lines": [{"frequency_cm-1": 58, "symmetry": "Ag", "kinetic_energy_and_motion": "In 76%"}, {"frequency_cm-1": 67, "symmetry": "Bg", "kinetic_energy_and_motion": "In 74%, Se 18%"}, {"frequency_cm-1": 68, "symmetry": "Ag", "kinetic_energy_and_motion": "In 87%"}, {"frequency_cm-1": 87, "symmetry": "Bg", "kinetic_energy_and_motion": "In 77%, Se 16%"}, {"frequency_cm-1": 109, "symmetry": "Ag", "kinetic_energy_and_motion": "Se 69%, In 28%"}, {"frequency_cm-1": 124, "symmetry": "Ag", "kinetic_energy_and_motion": "In 62%, Se 37%"}, {"frequency_cm-1": 135, "symmetry": "Bg", "kinetic_energy_and_motion": "Se 66%, In 34%; stretches In–Se"}, {"frequency_cm-1": 145, "symmetry": "Ag", "kinetic_energy_and_motion": "In 60%, Se 32%; stretches In–Se"}, {"frequency_cm-1": 153, "symmetry": "Ag", "kinetic_energy_and_motion": "In 64%, Se 36%; stretches In–Se"}, {"frequency_cm-1": 214, "symmetry": "Bg", "kinetic_energy_and_motion": "S 85%; stretches In–S"}, {"frequency_cm-1": 234, "symmetry": "Ag", "kinetic_energy_and_motion": "S 78%, In 21%; stretches In–S"}, {"frequency_cm-1": 260, "symmetry": "Ag", "kinetic_energy_and_motion": "S 99%; stretches In–S"}], "optical_modes_by_where_symmetry_allows_them": {"Raman": "8Ag + 4Bg", "infrared": "4Au + 8Bu"}}, "ground_state": {"method": "r²SCAN+rVV10", "program": "dft", "energy_above_hull_meV_per_atom": 57, "magnetic_order": "none"}, "notes_on_the_results": {"notes": ["In r²SCAN+rVV10 the crystal has no gap, so any laser would be in resonance.", "A separate calculation of its harmonic spectrum, by frozen waves, found no imaginary mode at its own wavevectors."]}, "run_times": {"this_property": ["r²SCAN+rVV10 finite-difference Γ-point phonons with their ground state (9 atoms, 432 k-points): 13 min on 16 vCPUs (Intel Xeon)."]}}